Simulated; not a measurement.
{"step": "HCl* → Cl* + H*", "covered_by": "Cl*, 8 in the cell, or 7.8 a nm²", "face": "Ir(111)", "about": "Part of a network of reactions for the thermal atomic layer deposition of Ir on itself. The slab was cut from the crystal at rev-vdW-DF2's lattice (a = 3.859 Å), and is 11.1 Å thick, with its lowest 67% of atoms held. In rev-vdW-DF2's tests of this slab with Cl, CO and an adatom, a finer k-mesh than the energies' moved an energy of adsorption by up to 0.02 eV (1.0%), a wider cell (where the site was the same) by 0.05 eV (2.3%), and more held layers by 0.06 eV (2.9%), where the percentages are of those energies' mean size.", "method": "Plane-wave PAW DFT in our DFT code. rev-vdW-DF2 made the structures and vibrations, from starts that learned potentials proposed, and r²SCAN+rVV10, optB88-vdW and RPBE are single points on those structures. optB88-vdW is close kin to rev-vdW-DF2, so their agreement shows little. RPBE has no dispersion, so it binds large fragments too weakly, to the slab and to each other. A star marks what is adsorbed. Energies are electronic, with no zero-point energy unless they say so. PET-MAD ran with D3 dispersion. The slab is Ir96, with its lowest 64 atoms held, in a cell of 1.03 nm² by 27.5 Å, with a dipole correction. Its k-mesh is 2×2 shifted for structures and 3×3 shifted for energies, which are extrapolated from a Gaussian smearing of 0.2 eV. Each energy had a search for lower electronic states. rev-vdW-DF2's also tested for a magnet, and the other methods have spin only where it found one. In a bond or a structure the slab's atoms are marked (s) and the layer's (l), and z is from the slab's highest atom under the layer alone. Atoms count as bonded within 1.22 times the sum of their covalent radii plus 0.1 Å, and hollows of different stacking aren't told apart. Wavenumbers are with the slab held still, so by the reduced mass the stretch of a bond to one of its atoms is too low, by up to about half where that atom is much the lighter. The layer is held still too, so the stretch of a heavy atom's bond to one of its light atoms can be several times too low. The layer's copies are spectators, and whatever the equation names is added to them. Every structure has that same count, which stay whole on the slab but are arranged anew, and its energy is taken against the layer alone, as its own search arranged it, which needn't be the lowest way. What is added can squeeze the spectators into the rest of a small cell, which can cost more than on a wide face at this coverage. Only a metal atom that is added, bare or in a complex, may bond to spectators, and not if one of its ligands is their like. Any other bond to one counts as another species, and so as another step. Whether such a layer would form, or last at a process's temperature, isn't tested here. Each reactant and product is at its lowest found, in a cell of its own with the whole layer.", "the_layer_alone_in_rev-vdW-DF2": {"copies_by_their_bonds": {"Cl to 1 Ir": 4, "Cl to 3 Ir": 4}}, "search": "The learned potential PET-MAD began 18 scans and 40 guesses with the bonds half made, tried tops in 96 further arrangements of the spectators, and refined the lowest. DFT tried 3 of its lowest paths, and a lower one may exist. Moves between sites, of the spectators too, are taken to be faster than the step.", "known_errors": ["Against 15 barriers of small molecules on Ru, Rh, Ir and NiAl, derived from measurements (three are those of functionals that match molecular beams, one of them RPBE), the mean absolute error was 0.41 eV (46% of the mean size) in rev-vdW-DF2, 0.50 (55%) in r²SCAN+rVV10, 0.35 (39%) in optB88-vdW and 0.16 (18%) in RPBE. On average rev-vdW-DF2 put the 7 from the gas 0.56 eV (77%) too low, the 5 splittings on the surface 0.29 eV (31%) too low and the 3 recombinations 0.28 eV (22%) too high. In rev-vdW-DF2, 29 differences between them of over 0.2 eV (0.87 on average) were 58% off, and 86% had the right sign. So rev-vdW-DF2 missed our pass mark (0.2 eV and 25%, with differences under 50% off and 85% right in sign). RPBE met it. Trends between faces are barely tested. No measured case had a halogen, a precursor or a large ligand, or was on Mo or a silicide.", "That check is of clean faces. Among spectators only two values were checked, water's binding among O on Ru and CO's barrier to burning among O on Rh (with 0.44 of a layer, against the measured 0.5), and the mean absolute error was 0.18 eV (20% of the mean size) in rev-vdW-DF2, 0.33 (37%) in r²SCAN+rVV10, 0.18 (21%) in optB88-vdW and 0.27 (30%) in RPBE. These are too few for a pass.", "A lower arrangement may exist. A fragment that is no step's reactant has seldom had such a start.", "Of 161 random states and tops on covered faces, a search twice as long from another seed found one lower by over 0.1 eV for 29 (18%), by 1.12 eV at most, and only a higher one for 25. It found one for 1 of the 2 that had none.", "In 14 random cases with no spin in the narrower cells, VASP's r²SCAN+rVV10 gave the saddles' heights over their two ends within 0.008 eV of this program's on average (1.0% of their mean size), and 0.04 eV at worst."], "outcome": "The top is a saddle that was converged on DFT's forces, with a negative curvature along its mode. DFT relaxations from its two sides gave the structures before and after it. Those could stop at 0.05 eV/Å, so either may be a shelf and no true minimum.", "top_above_the_reactants_eV": {"covered": {"rev-vdW-DF2": 0.64, "r²SCAN+rVV10": 0.6, "optB88-vdW": 0.68, "RPBE": 1.19, "range": "0.59 eV, 76% of their mean size (0.08 eV without RPBE)"}, "clean": {"rev-vdW-DF2": 0.02, "r²SCAN+rVV10": 0.02, "optB88-vdW": 0.03, "RPBE": 0.06}}, "top_above_the_free_molecule_eV": {"covered": {"rev-vdW-DF2": 0.42, "r²SCAN+rVV10": 0.35, "optB88-vdW": 0.42, "RPBE": 1.26, "range": "0.91 eV, 149% of their mean size (0.07 eV without RPBE)", "signs": "agree"}, "clean": {"rev-vdW-DF2": -0.26, "r²SCAN+rVV10": -0.37, "optB88-vdW": -0.24, "RPBE": 0.27}}, "top_above_the_products_eV": {"covered": {"rev-vdW-DF2": 0.64, "r²SCAN+rVV10": 0.64, "optB88-vdW": 0.7, "RPBE": 0.61, "range": "0.09 eV, 14% of their mean size (0.06 eV without RPBE)"}, "clean": {"rev-vdW-DF2": 1.19, "r²SCAN+rVV10": 1.38, "optB88-vdW": 1.14, "RPBE": 1.01}}, "reaction_energy_eV": {"covered": {"rev-vdW-DF2": 0.0, "r²SCAN+rVV10": -0.04, "optB88-vdW": -0.03, "RPBE": 0.58, "range": "0.62 eV, 382% of their mean size (0.04 eV without RPBE)", "signs": "differ, but only by RPBE's"}, "clean": {"rev-vdW-DF2": -1.17, "r²SCAN+rVV10": -1.36, "optB88-vdW": -1.11, "RPBE": -0.96}}, "rise_of_the_top_from_the_clean_face_eV": {"rev-vdW-DF2": 0.68, "r²SCAN+rVV10": 0.72, "optB88-vdW": 0.66, "RPBE": 0.98, "range": "0.32 eV, 42% of their mean size (0.06 eV without RPBE)", "signs": "agree"}, "rates": {"about": "By transition-state theory, at kT/h over the highest in free energy of the top and the two sides, with no tunnelling, diffusion or count of equivalent paths. Where two fragments meet, a constant is per site, and is to be multiplied by both coverages. The adsorbate's atoms vibrate harmonically on a rigid slab, with imaginary modes and those under 50 cm⁻¹ raised to that, which understates the entropy of what is loosely bound. They leave out the layer's own vibrations and the entropy of its arrangements.", "°C": [200, 300, 400], "forward": {"rev-vdW-DF2_zero_point_change_to_the_top_eV": -0.09, "rev-vdW-DF2_prefactor_over_the_top_at_300_°C_per_s": "4.5e+11", "log10_rate_constant_per_s": {"rev-vdW-DF2": [5.8, 6.8, 7.5], "r²SCAN+rVV10": [6.2, 7.2, 7.8], "optB88-vdW": [5.4, 6.5, 7.3], "RPBE": [-0.1, 2.0, 3.4], "range": [6.3, 5.2, 4.4], "range_without_RPBE": [0.8, 0.7, 0.5]}}, "backward": {"rev-vdW-DF2_zero_point_change_to_the_top_eV": -0.1, "rev-vdW-DF2_prefactor_over_the_top_at_300_°C_per_s": "1.0e+13", "log10_rate_constant_per_s": {"rev-vdW-DF2": [7.3, 8.4, 9.1], "r²SCAN+rVV10": [7.2, 8.3, 9.0], "optB88-vdW": [6.6, 7.8, 8.6], "RPBE": [7.6, 8.6, 9.3], "range": [1.0, 0.8, 0.7], "range_without_RPBE": [0.7, 0.6, 0.5]}}, "from_the_gas": {"about": "Of an ideal gas that is trapped at every collision, and then either leaves or takes this step, on 15 sites a nm². It assumes a free way to where the path begins, which may be a ready hole in the layer, so the real chance may be orders of magnitude lower.", "collisions_per_site_and_s_at_10_Pa": [13000.0, 12000.0, 11000.0], "log10_chance_per_collision_if_the_way_in_is_free": {"rev-vdW-DF2": [-6.6, -5.8, -5.2], "r²SCAN+rVV10": [-5.8, -5.2, -4.7], "optB88-vdW": [-6.5, -5.8, -5.2], "RPBE": [-15.4, -13.1, -11.4], "range": [9.6, 7.9, 6.7], "range_without_RPBE": [0.8, 0.6, 0.5]}}}, "in_rev-vdW-DF2": {"apart": {"HCl*": "it lies clear of the slab", "Cl*": "Cl to 2 Ir", "H*": "H to 1 Ir"}, "along_the_path": {"before": {"eV_against_the_top_on_the_structures_mesh": -0.27, "parting_Cl1–H2_Å": 1.32, "bonded": "Cl to 1 Ir"}, "top": {"eV_against_the_top_on_the_structures_mesh": 0.0, "parting_Cl1–H2_Å": 1.47, "bonded": "Cl to 1 Ir"}, "after": {"eV_against_the_top_on_the_structures_mesh": -0.28, "parting_Cl1–H2_Å": 2.46, "bonded": "Cl to 1 Ir; H to 3 Ir"}}, "at_the_top": {"bonds_to_the_slab_Å": {"Cl1–Ir(s)": [2.51]}, "own_bonds_Å": {"Cl1–H2": 1.47}, "bader_charge_e": -0.02, "bader_charges_e": {"Cl1": -0.28, "H2": 0.26}, "work_function_eV": {"the_layer_alone": 6.01, "with_it": 5.86}, "wavenumbers_cm-1": "490i 109 141 209 456 1124", "to_the_nearest_spectators_Å": ["H2–Cl(l) 2.59", "Cl1–Cl(l) 3.20", "Cl1–Cl(l) 3.64"], "structure_Å": "Cl1 0.00 0.00 2.45; H2 -1.23 -0.06 1.65; Ir(s) 0.40 -0.27 -0.02; Cl(l) -3.78 0.31 1.94; Cl(l) 1.76 -2.67 2.32; Cl(l) -2.28 -2.81 2.00"}}, "notes": ["HCl* is bound differently on the clean face (Cl to 1 Ir), so the two faces' values are of unlike states."], "run_times": ["a search for a fragment's layers with the learned potential PET-MAD (112 atoms): 2,053 s on 16 vCPUs (AMD EPYC).", "anneals by molecular dynamics, and relaxations with a learned potential, and not DFT (104 atoms): 101 s on one shared H100.", "relaxations with a learned potential, and not DFT (104 atoms): 1 s on one shared H100.", "rev-vdW-DF2 relaxation of a slab in our DFT code, 5 runs (104 atoms): 65 to 140 s each on 16 vCPUs (AMD EPYC, Intel Xeon).", "rev-vdW-DF2 single point on a slab in our DFT code, with a search for lower electronic states, 3 runs (104 to 106 atoms): 75 to 563 s each on 16 vCPUs (AMD EPYC).", "a search for a fragment's poses with the learned potential PET-MAD (98 atoms): 288 s on 16 vCPUs (AMD EPYC).", "a search for a step's saddles with the learned potential PET-MAD, 2 runs (98 to 106 atoms): 979 to 2,421 s each on 16 vCPUs (AMD EPYC).", "a search for a fragment's poses among spectators with the learned potential PET-MAD (106 atoms): 412 s on 16 vCPUs (AMD EPYC).", "rev-vdW-DF2 search for a saddle and its ends in our DFT code, with the learned potential PET-MAD choosing the steps (106 atoms): 1,465 s on 16 vCPUs (Intel Xeon).", "r²SCAN+rVV10 single point on a slab in our DFT code, with a search for lower electronic states, 2 runs (104 to 106 atoms): 242 to 381 s each on 16 vCPUs (AMD EPYC).", "optB88-vdW single point on a slab in our DFT code, with a search for lower electronic states, 2 runs (104 to 106 atoms): 56 to 205 s each on 16 vCPUs (AMD EPYC, Intel Xeon).", "RPBE single point on a slab in our DFT code, with a search for lower electronic states, 2 runs (104 to 106 atoms): 60 to 76 s each on 16 vCPUs (AMD EPYC).", "rev-vdW-DF2 force constants of an adsorbate by finite differences in our DFT code (106 atoms): 434 s on 16 vCPUs (Intel Xeon)."]}